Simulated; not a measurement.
{"formula": "Sr2RhO4", "space_group": "I4/mmm", "property": "plasma frequency and Fermi velocity", "method": {"name": "r²SCAN", "program": "The DFT code and BoltzTraP2 26.3.1", "known_error": "In our tests on 28 metals, its plasma frequencies missed the measured ones by 13% in the median and were mostly too high, most of all in the magnets Fe and FeSn, at 1.7 and 2.6 times the measured."}, "notes": ["BoltzTraP2 interpolated the bands from 525 irreducible k-points. The sums over the Fermi surface are at 300 K, without spin–orbit coupling. The plasma frequency is Drude's, unscreened. All electrons are taken to have one mean free path λ, which isn't calculated. Correlations that make electrons heavier are left out.", "These are the figures of the magnetic order that is given, and can change much with that order.", "The remaining notes are on the crystal's structure and ground state.", "A real form can lie above another if it is made at high pressure or temperature. DFT can also misrank two forms, as r²SCAN puts rutile above anatase, and hcp Co above bcc.", "Without a U, r²SCAN can turn an insulating oxide or halide with moments into a metal.", "r²SCAN can give a metal moments that are too large, or that the real one lacks, and can choose the wrong order."], "caution": "Some of these results are doubtful; see the notes after them.", "structure": {"cell": {"a": 3.889, "c": 12.643}, "sites": [["Sr", "4e", 0, 0, 0.3545], ["Rh", "2a", 0, 0, 0], ["O", "4c", 0, 0.5, 0], ["O", "4e", 0, 0, 0.162]], "relaxed_in": "r²SCAN", "starting_structure": "a calculated one from the Materials Project"}, "values": {"plasma_frequency_eV": 2.76, "rms_fermi_velocity_1e5_m_per_s": 3.71, "resistivity_times_mean_free_path_1e-16_ohm_m2": 24.8, "lowest_plasma_frequency_eV": 0.17, "highest_plasma_frequency_eV": 3.38, "resistivity_times_mean_free_path_along_best_axis_1e-16_ohm_m2": 16.6, "resistivity_times_mean_free_path_along_worst_axis_1e-16_ohm_m2": null, "spin_polarisation_of_current_percent": -61}, "ground_state": {"method": "r²SCAN", "program": "dft", "energy_above_hull_meV_per_atom": 12, "magnetic_order": "ferromagnetic", "kind_of_order_is_decided_in_this_method": false}, "notes_on_the_results": {"notes": ["The plasma frequency is 3.38 eV in the ab plane and 0.17 along c, with a root mean square of 2.76.", "The resistivity times λ is 16.6 × 10⁻¹⁶ Ω m² in the ab plane and 5400 along c, with a harmonic mean of 24.8. A product of over 999 isn't given as a value, since it is only rough, and the k-mesh's noise can make it far too low.", "The mean plasma frequency is 1.22 eV for the majority spin and 2.48 eV for the minority spin, which add in squares. In these sums the two spins have 0.01 and 0.28 states per eV and atom, with root-mean-square velocities of 7.85 and 3.40 × 10⁵ m/s. With one relaxation time, the current's spin polarisation is 61%, in favour of the minority spin.", "A plasma frequency under 0.2 eV may be mostly the k-mesh's noise.", "The remaining notes are on the crystal's structure and ground state.", "The crystal lies 12 meV per atom above another structure of this formula, one from the Materials Project in space group I4_1/acd.", "The magnetic order is undecided, since the lowest states are too close to rank with confidence.", "The ground state leaves out spin–orbit coupling, which is strong on Rh, and can change or remove the moments, and with them the order and any gap."]}, "run_times": {"this_property": ["r²SCAN single point with band energies, 5 runs (7 atoms, 972 k-points, spin-polarised): from 10 s (bands at 87 k-points) to 11 s (bands at 320 k-points) on 16 vCPUs (AMD EPYC), summing to 52 s.", "BoltzTraP2, band interpolation and Boltzmann transport, 3 runs (7 atoms, 8 bands): from 5 s (87 irreducible k-points) to 6 s (525 irreducible k-points) on 4 vCPUs (AMD EPYC), summing to 17 s.", "Together these used 15 vCPU-minutes."]}}